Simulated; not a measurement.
{"formula": "BiSbTe3", "space_group": "P2/m", "property": "a dopant's or impurity's charge states, levels and formation energy", "of": {"defect": "interstitial N"}, "series": ["Guests between the atoms in BiSbTe3 (P2/m)", "N between the atoms in different crystals"], "results": {"r²SCAN+rVV10": {"method": {"name": "r²SCAN+rVV10 supercell at one k-point, searched from several starting structures in PBEsol, corrected for its size, and set against HSE06's band edges, with the energies of the states that are stable or nearly so from a larger supercell of 100 atoms at four k-points", "program": "VASP 6.6.1 for the supercells and the alignment of the band edges, and our DFT code for the host's permittivities, gap in HSE06 and competing phases, with our own scripts for the search, the relaxations and the size correction", "known_error": "As it's run here, against 10 measured levels of interstitials (all in Si or Ge), this method was 0.08 eV off on average, or 7% of the gap (18% at worst), where guessing mid-gap is 27% off. Any that it didn't find in the gap (2) count as at its edge. That passed our mark. For impurities of all sorts it missed our pass mark in Ge, since it lacked over a fifth of the levels and it often mistook the change from one guest to another: 29 levels were 24% of the gap off on average, and mostly too high. The tests of the method as it's run here weren't blind: the calculation, and our rules for which values count, were refined after results on those cases had been seen, though nothing was fitted to them. Formation energies were checked only for 8 interstitial 3d metals in Si, and were 0.43 eV (16%) from measured ones on average, and mostly too low.", "formation_energies": "They are VASP's, all raised by 0.13 eV, which is our DFT code's difference from it on single points at a charge of −1, each with its own elements. That is because VASP's PAW files here are lighter."}, "values": {"host_band_gap_in_HSE06_eV": 0.6, "stable_charges": [0, -1], "further_charges_may_be_stable": true, "transition_levels": [{"charges": "0/-1", "above_valence_band_eV": null, "below_conduction_band_eV": null}], "formation_energy_with_fermi_level_at_valence_band_top_eV": {"0": null, "-1": 3.58, "-3": 4.85}, "formation_energy_with_fermi_level_in_mid_gap_eV": 3.28, "growth_for_these_energies": {"favours_the_defect": "most", "chemical_potentials_from_elements_at_0_K_eV": {"N": -1.03}, "in_equilibrium_with": ["N₂ gas at 1000 K and 1 bar"]}}, "bader_charges": {"method": "Bader's partition of r²SCAN+rVV10's density in our DFT code, on VASP's structures and spins, in units of e. They are usually much smaller than formal charges.", "by_the_cell's_charge": {"−1": {"guest": -1.46, "nearest_neighbours": [{"element": "Sb", "count": 2, "mean_charge": 0.96, "in_the_perfect_crystal": 0.6}, {"element": "Te", "count": 1, "mean_charge": 0.24, "in_the_perfect_crystal": -0.37}]}}}, "second_code": {"method": "Our DFT code repeated the stable states in r²SCAN+rVV10 as single points on VASP's structures and spins, with its own PAW files and its own energies of the elements. It then searched each for a lower electronic state, with the spin free and the atoms held. The structures, the band edges, any change in a larger supercell and any hydrogen-like estimate are taken from the first calculation, so those aren't checked.", "formation_energy_from_the_elements_in_mid_gap": {"VASP_eV": 2.12, "dft_eV": 2.25, "difference_as_percent": 5.9}, "search_by_charge": {"−1": "It found no state more than 0.05 eV lower."}}}, "HSE06": {"method": {"name": "HSE06 supercell at one k-point, with the atoms relaxed from where r²SCAN+rVV10 left them after a search in PBEsol, and corrected for its size, with r²SCAN+rVV10's changes of energy in a larger supercell of 100 atoms at four k-points", "program": "Our DFT code, after the semilocal runs in VASP 6.6.1, with our own scripts for the search, the relaxations and the size correction", "known_error": "As it's run here, against 9 measured levels of interstitials (all in Si or Ge), this method was 0.13 eV off on average, or 12% of the gap (28% at worst), where guessing mid-gap is 26% off. Any that it didn't find in the gap (2) count as at its edge. That missed our pass mark, since it lacked over a fifth of the levels. It gave no value for 1 more. For impurities of all sorts it missed our pass mark in Ge, since it lacked over a fifth of the levels and it often mistook the change from one guest to another: 30 levels were 24% of the gap off on average, and mostly too high. The tests of the method as it's run here weren't blind: the calculation, and our rules for which values count, were refined after results on those cases had been seen, though nothing was fitted to them."}, "values": {"host_band_gap_eV": 0.63, "stable_charges": [0, -1], "further_charges_may_be_stable": true, "transition_levels": [{"charges": "0/-1", "above_valence_band_eV": null, "below_conduction_band_eV": null}]}}, "DD-RSH-CAM": {"method": {"name": "DD-RSH-CAM supercell at one k-point, with the atoms relaxed from where r²SCAN+rVV10 left them after a search in PBEsol, and corrected for its size, with r²SCAN+rVV10's changes of energy in a larger supercell of 100 atoms at four k-points", "program": "Our DFT code, after the semilocal runs in VASP 6.6.1, with our own scripts for the search, the relaxations and the size correction", "known_error": "As it's run here, against 9 measured levels of interstitials (all in Si or Ge), this method was 0.23 eV off on average, or 20% of the gap (54% at worst), and mostly too high, where guessing mid-gap is 26% off. Any that it didn't find in the gap (2) count as at its edge. That missed our pass mark, since it lacked over a fifth of the levels. It gave no value for 1 more. For impurities of all sorts it missed our pass mark in Ge, since it lacked over a fifth of the levels and it often mistook the change from one guest to another: 30 levels were 23% of the gap off on average, and mostly too high. The tests of the method as it's run here weren't blind: the calculation, and our rules for which values count, were refined after results on those cases had been seen, though nothing was fitted to them."}, "values": {"host_band_gap_eV": 0.47, "stable_charges": [0, -1], "further_charges_may_be_stable": true, "transition_levels": [{"charges": "0/-1", "above_valence_band_eV": null, "below_conduction_band_eV": null}]}}}, "agreement": "The functionals r²SCAN+rVV10, HSE06 and DD-RSH-CAM agree that this defect can turn negative (an acceptor level), and that it is stable at a charge of 0 and −1. A level counts here however deep it is, and needn't dope the crystal. Further charges may be stable in each. No level has a value in two of them. Levels that aren't settled in r²SCAN+rVV10, HSE06 and DD-RSH-CAM are left out of this comparison, and may differ more. These results aren't independent: the hybrids start from r²SCAN+rVV10's structures and spins, or from each other's, and try no other charge, and r²SCAN+rVV10 takes HSE06's band edges.", "formation_energy_from_the_elements_in_mid_gap": {"about": "The guest comes from its element at 0 K, and any atom that it replaces returns to its own, so no compound limits their chemical potentials. The Fermi level is in the middle of HSE06's gap, and each method has its own lowest charge there. The elements have r²SCAN's structures and magnetic orders in each method, but for weak moments and moves worth under 0.05 eV, and any change that r²SCAN found in a larger supercell is added in each. Unless it's noted otherwise, the r²SCAN and rev-vdW-DF2 values are VASP's, shifted by our DFT code's difference from it on single points in r²SCAN. The HSE06 value comes from the same code and supercells as its levels, with no dispersion forces. The rev-vdW-DF2 value comes from single points in VASP on r²SCAN's structures and spins, at each charge within 0.5 eV of the lowest in r²SCAN. HSE06's and rev-vdW-DF2's formation energies haven't been checked against measurements.", "r²SCAN+rVV10": {"program": "VASP, shifted towards our DFT code", "charge": -1, "energy_eV": 2.25}, "HSE06": {"no_value": "It isn't settled in this method."}, "rev-vdW-DF2": {"program": "VASP, shifted towards our DFT code", "charge": -1, "energy_eV": 2.2}, "agreement": {"on_the_sign": "they agree", "spread_eV": 0.05, "spread_as_percent_of_the_mean_size": 2}}, "explaining_quantities": {"about": "These are for the first supercell, and the charges that came out stable, except those whose energy is only an estimate. Each functional relaxes from the last one's structure, and stops once it's predicted to gain under 8 meV more (16 in r²SCAN, after its first step), so distances may be a few hundredths of an Å off its own minimum, or still the last one's. One k-point can split bonds that should be equal, by as much as 6% for a soft centre in a narrow gap, and so a splitting of that size doesn't show a real distortion. A guest's move off its site may be false too. Orbitals are Kohn–Sham ones at the supercell's one k-point, which misses the band edges, and count from that functional's own valence-band top with no correction for the cell's charge, so they aren't transition levels. The nearest atoms needn't all be bonded.", "host_band_edges_on_r²SCAN+rVV10's_structure_with_the_mean_potentials_aligned": {"r²SCAN+rVV10": {"valence_band_top_eV": 0.0, "conduction_band_bottom_eV": 0.44}, "HSE06": {"valence_band_top_eV": -0.16, "conduction_band_bottom_eV": 0.44}}, "host_static_permittivity_in_r²SCAN_principal_values": [27.1, 157.0, 159.9], "r²SCAN+rVV10": {"moments_and_shares": "within VASP's atomic spheres", "by_charge": {"-1": {"nearest_atoms_Å": {"Sb": [2.07, 2.07], "Te": [2.07, 3.3]}, "largest_move_of_a_host_atom_Å": 0.74, "the_cell's_moment_μB": 0, "highest_filled_orbital": {"eV": -0.21, "percent_on_the_guest": 1}, "lowest_empty_orbital": {"eV": 0.69, "percent_on_the_guest": 1}}}}, "HSE06": {"moments_and_shares": "Hirshfeld's and Voronoi's, in our DFT code", "by_charge": {"-1": {"is_settled": false, "nearest_atoms_Å": {"Te": [2.05, 3.32], "Sb": [2.05, 2.06]}, "largest_move_of_a_host_atom_Å": 0.75, "the_cell's_moment_μB": 0, "highest_filled_orbital": {"eV": -0.2, "percent_on_the_guest": 1}, "lowest_empty_orbital": {"eV": 0.96, "percent_on_the_guest": 1}}}}, "DD-RSH-CAM": {"moments_and_shares": "Hirshfeld's and Voronoi's, in our DFT code", "by_charge": {"-1": {"is_settled": false, "nearest_atoms_Å": {"Te": [2.05, 3.32], "Sb": [2.05, 2.06]}, "largest_move_of_a_host_atom_Å": 0.74, "the_cell's_moment_μB": 0, "highest_filled_orbital": {"eV": -0.22, "percent_on_the_guest": 1}, "lowest_empty_orbital": {"eV": 0.78, "percent_on_the_guest": 1}}}}}, "structure": {"host": {"relaxed_in": "r²SCAN+rVV10", "relaxed_by": "our DFT code", "cell": {"a": 7.526, "b": 4.339, "c": 10.692, "beta": 103.61}, "sites": [["Bi", "2m", 0.3967, 0, 0.1951], ["Sb", "2n", 0.1013, 0.5, 0.8084], ["Te", "1a", 0, 0, 0], ["Te", "1e", 0.5, 0.5, 0], ["Te", "2m", 0.2064, 0, 0.646], ["Te", "2n", 0.2771, 0.5, 0.3604]], "starting_structure": "an ordered model of a disordered alloy, made by putting other elements into a structure from the Materials Project or the Crystallography Open Database and relaxing it with the learned potential PET-OMat"}, "defect_in_r²SCAN+rVV10": {"supercell_vectors_Å": [[-7.526, 8.678, 0.004], [5.016, 4.339, 10.388], [2.51, 8.678, -10.393]], "the_16_nearest_atoms_from_the_guest_by_charge_Å": {"-1": [["Sb", -0.52, 1.84, 0.78], ["Te", 1.19, -0.54, -1.61], ["Sb", -0.36, -1.95, 0.62], ["Te", -1.73, -0.29, 2.79], ["Bi", 3.48, -0.35, 0.37], ["Te", -2.89, 1.9, -1.1], ["Te", 2.13, 1.87, 2.61], ["Te", -2.84, -2.37, -1.11], ["Te", 0.79, 3.9, -1.02], ["Te", 2.18, -2.35, 2.61], ["Bi", -4.16, -0.28, 0.61], ["Te", -1.5, -0.27, -4.05], ["Bi", 0.9, -0.25, 4.71], ["Te", 0.77, -4.7, -1.09], ["Te", 2.19, 1.97, -4.05], ["Te", 2.15, -2.51, -4.07]]}}}, "notes": {"on all the methods": ["Charges from −1 to −3 were calculated, in a supercell of 50 atoms whose images lie 11.5 Å apart. There, at one mean-value k-point, away from Γ, VASP relaxed 79 defect structures with PBEsol, and then, with r²SCAN+rVV10, the best at each charge that the defect held. A relaxation stops, often at its first step in the second functional, once it is predicted to gain under 4 meV more in the first or 8 meV in the second (16 after its first step), and that gain is counted. One that runs out of steps may have up to 50 meV left. The size correction (after Kumagai and Oba) uses a static permittivity of 27 to 160 by axis. Across a direct gap of only 0.47 eV that permittivity may be too large, and so the correction too small. It may also be unconverged. Of the structures in PBEsol, 48 began from random places, at charges of −1 and −3, and 21 of these came to no usable end. An earlier best structure at each such charge was also relaxed further in PBEsol, towards a tolerance of 0.2 meV. Where PBEsol left other forms near the best there, the lowest few were relaxed in r²SCAN+rVV10 too. Last, two in PBEsol began from the best structure of a nearby charge. That stage found no clearly lower state that is counted. Since the first supercell's size can decide between close structures, four more of them, at charges of −1 and −3, were relaxed in r²SCAN+rVV10 in a larger one too. No clearly lower state came of that.", "No sure result came of the search for a distortion that traps a hole at a charge of −3, so a lower state at a charge of −2 may have been missed.", "Only its likeliest places and some random ones were calculated, so a lower one may have been missed.", "A guest that takes a host atom's site, and leaves that atom between the others, can count as this defect too, but the search often misses such forms. The values aren't compared with those of the two as separate defects, which may cost less.", "Only the nearest neighbours are listed, so longer bonds may be left out.", "Every value leaves out spin–orbit coupling, which in r²SCAN+rVV10 narrows the host's gap by 0.35 eV (78%).", "The host was relaxed with its symmetry kept. On a coarser k-mesh that both codes took, VASP's gap with the supercell's PAW files differs from our DFT code's in HSE06 by −0.069 eV (−11.4%), and in DD-RSH-CAM by −0.055 eV (−11.9%). The conduction-band bottom is set by our DFT code's gap, so depths below it from VASP's cells would change by as much against VASP's own.", "DD-RSH-CAM's share of exact exchange comes from the electronic permittivity in r²SCAN, and wasn't made self-consistent. Fitted to the screening in the random-phase approximation on r²SCAN's bands, its inverse range is 1.17 Å⁻¹.", "Spin–orbit coupling closes the host's gap in r²SCAN, or nearly does, and may invert its bands, so that gap's change may understate how far the edges move.", "The search can still miss a lower structure. In 91 settled defects of a random sample, twelve further random starting structures at each charge that they held lowered the least energy at some Fermi level by over 0.1 eV in 11, in r²SCAN's first supercell. The median of those falls was 0.4 eV (17% of the gap), and the largest 1.9 eV. Counting unstable charges too, 27 of 424 states fell by over 0.1 eV. This record's search had one more round than was tested there, and how often that still misses a structure wasn't measured.", "To scale any error here, 0.1 eV is 17% of this crystal's gap in HSE06. The tests and other runs of ours that the methods' notes cite mostly used earlier builds of the programs."], "on r²SCAN+rVV10": ["Aligned by the mean electrostatic potential, HSE06's valence-band top lies 0.16 eV below r²SCAN+rVV10's, and its conduction-band bottom 0.01 eV above r²SCAN+rVV10's, whose gap is 0.44 eV with the supercell's settings. Unless it is said below, a deep level stays put while those edges move, so its depth changes by that edge's shift.", "With r²SCAN+rVV10, VASP also relaxed the states that are stable or nearly so in a larger supercell, of 100 atoms whose images lie 15.1 Å apart, and corrected them likewise. That changed their energies by +0.20 eV at −1 and +0.21 eV at −3. In that cell they and the perfect crystal were last relaxed with four k-points in place of one, which by itself changed their energies by up to 0.03 eV. The results include those changes, while the structures are the first cell's. Any other charge takes the change of the nearest one that was repeated. Counting from the valence-band top, the first cell alone gave (0/−1) not settled. A still larger cell might move the formation energy by up to as much again, either way.", "The level (0/−1) isn't settled: at a charge of 0, its hole might trap itself in so polar a crystal, and no distortion that would trap it was calculated. It isn't known whether the defect can turn positive.", "At a charge of −1, it has 2 Sb at 2.07 Å and 1 Te at 2.07 Å, and one Te atom has moved 0.7 Å away from it, and two Te have formed a bond of 3.29 Å.", "At a charge of −3 it or the atoms near it can rearrange, but the best such structure that was found misses being stable by 0.06 eV where it comes nearest: it has 2 Sb at 2.08 Å and 1 Bi at 2.23 Å.", "From its element at 0 K, whatever else that would form, it costs 1.03 eV less.", "These further numbers aren't settled. With a calculated band mass of 0.17 free-electron masses, a hydrogen-like model would bind the hole at a charge of 0 by under 0.01 eV.", "These numbers aren't settled, and are only for information. With the Fermi level at the valence-band top, the formation energy came out at 3.58 eV or less at a charge of 0. A bound isn't a run's energy, but that of the next charge with a weakly bound carrier added.", "N₂ is taken as no richer than at 1000 K and 1 bar, and all else is at 0 K.", "The chemical potentials rest on energies at 0 K in r²SCAN+rVV10, by our DFT code, of the elements, the host and any competing phases, each relaxed within its symmetry and searched for lower magnetic states in small cells. Those phases were picked from lists of known and predicted crystals by earlier calculations and learned potentials' estimates, so one may have been missed. Unmeasured cells that seem to be only the host with a little of the guest weren't counted."], "on HSE06": ["Our DFT code then relaxed the perfect cell and two of the defect's structures in HSE06, on the same lattice but without dispersion forces. The perfect cell's atoms moved by up to 0.05 Å, which gained 0.05 eV, and the defect's structures were given the same moves beforehand. The valence-band top and the gap of 0.63 eV are HSE06's by our DFT code for the crystal's own cell, whose atoms were relaxed likewise, but on a k-mesh and with its symmetry kept. That widened the gap by 0.03 eV.", "At each structure's end our DFT code searched for a lower electronic state, with the net spin free. The atoms were held in that search, so it can miss a state that is lower only once they have moved. For the states that count it found none more than 0.03 eV lower.", "With r²SCAN+rVV10, VASP also relaxed the states that are stable or nearly so in a larger supercell, of 100 atoms whose images lie 15.1 Å apart, and corrected them likewise. That changed their energies by +0.20 eV at −1 and +0.21 eV at −3. In that cell they and the perfect crystal were last relaxed with four k-points in place of one, which by itself changed their energies by up to 0.03 eV. HSE06 wasn't run in that cell, and its energies at those charges are given the same changes. Any other charge takes the change of the nearest one that was repeated.", "As the Fermi level rises through the gap, the defect's charge goes from 0 to −1. (0/−1) isn't settled: at a charge of 0, its hole might trap itself in so polar a crystal, and no distortion that would trap it was calculated. It isn't known whether the defect can turn positive.", "Counting from the valence-band top, the study from r²SCAN+rVV10's energies, in HSE06's gap of 0.60 eV on r²SCAN's structure, has (0/−1) not settled.", "At a charge of −1, it has 2 Sb at 2.06 Å and 1 Te at 2.05 Å, and one Te atom has moved 0.8 Å away from it.", "At a charge of −3 it can rearrange, but the best such structure that was found misses being stable by 0.02 eV where it comes nearest: it has 2 Sb at 2.06 Å and 1 Bi at 2.21 Å.", "The defect's own relaxation in HSE06 gained 0.04 eV at −1 and 0.05 eV at −3."], "on DD-RSH-CAM": ["Our DFT code then relaxed the perfect cell and two of the defect's structures in DD-RSH-CAM, on the same lattice but without dispersion forces. The perfect cell's atoms moved by up to 0.02 Å, which gained 0.00 eV, and the defect's structures were given the same moves beforehand. The valence-band top and the gap of 0.47 eV are DD-RSH-CAM's by our DFT code for the crystal's own cell, whose atoms were relaxed likewise, but on a k-mesh and with its symmetry kept. That widened the gap by 0.01 eV. DD-RSH-CAM's share of exact exchange falls from 100% at short range to 3% at long range, which is the inverse of the crystal's electronic permittivity, and is half way between at 0.4 Å.", "At each structure's end our DFT code searched for a lower electronic state, with the net spin free. The atoms were held in that search, so it can miss a state that is lower only once they have moved. For the states that count it found none more than 0.03 eV lower.", "With r²SCAN+rVV10, VASP also relaxed the states that are stable or nearly so in a larger supercell, of 100 atoms whose images lie 15.1 Å apart, and corrected them likewise. That changed their energies by +0.20 eV at −1 and +0.21 eV at −3. In that cell they and the perfect crystal were last relaxed with four k-points in place of one, which by itself changed their energies by up to 0.03 eV. DD-RSH-CAM wasn't run in that cell, and its energies at those charges are given the same changes. Any other charge takes the change of the nearest one that was repeated.", "As the Fermi level rises through the gap, the defect's charge goes from 0 to −1. (0/−1) isn't settled: at a charge of 0, its hole might trap itself in so polar a crystal, and no distortion that would trap it was calculated. It isn't known whether the defect can turn positive.", "Counting from the valence-band top, the study from r²SCAN+rVV10's energies, in HSE06's gap of 0.6 eV, has (0/−1) not settled.", "At a charge of −1, it has 2 Sb at 2.06 Å and 1 Te at 2.05 Å, and one Te atom has moved 0.7 Å away from it, and two Te have formed a bond of 3.29 Å.", "At a charge of −3 it can rearrange, but the best such structure that was found misses being stable by 0.17 eV where it comes nearest: it has 2 Sb at 2.06 Å and 1 Bi at 2.21 Å.", "The defect's own relaxation in DD-RSH-CAM gained 0.02 eV at −1 and 0.03 eV at −3."]}, "run_times": ["HSE06 single point, with a search for lower states, in our DFT code (50 atoms): 1,669 s on 8 vCPUs (Intel Xeon).", "HSE06 relaxation, with a search for lower states, in our DFT code, 3 runs (50 to 51 atoms): 426 to 983 s each on 8 vCPUs (Intel Xeon).", "HSE06 band edges of the host in our DFT code, 2 runs (10 atoms): 19 to 22 s each on 16 vCPUs (AMD EPYC).", "HSE06 relaxation of the host's own cell in our DFT code (10 atoms): 47 s on 8 vCPUs (AMD EPYC).", "DD-RSH-CAM single point, with a search for lower states, in our DFT code (50 atoms): 693 s on 8 vCPUs (Intel Xeon).", "DD-RSH-CAM relaxation, with a search for lower states, in our DFT code, 3 runs (50 to 51 atoms): 653 to 3,119 s each on 8 vCPUs (AMD EPYC, Intel Xeon).", "DD-RSH-CAM band edges of the host in our DFT code, 2 runs (10 atoms): 22 to 25 s each on 16 vCPUs (AMD EPYC).", "DD-RSH-CAM relaxation of the host's own cell in our DFT code (10 atoms): 58 s on 8 vCPUs (AMD EPYC).", "HSE06 single point of a reference in our DFT code (2 atoms): 8 s on 8 vCPUs (AMD EPYC).", "r²SCAN+rVV10 single point, with a search for lower states, in our DFT code, 2 runs (50 to 51 atoms): 112 to 223 s each on 8 vCPUs (Intel Xeon).", "r²SCAN+rVV10 single point of a reference in our DFT code (2 atoms): 3 s on 8 vCPUs (AMD EPYC)."]}